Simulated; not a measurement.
{"formula": "InGe2SbTe5", "space_group": "P3m1", "property": "relaxed structure and formation energy", "method": {"name": "r²SCAN+rVV10", "program": "dft", "known_error": "On layered crystals in our tests, it missed measured formation enthalpies by 0.08 eV per atom and volumes by 1.9% on average. Its competing phases and elements may have used any of our builds. Put on one zero, their energies agreed within 0.13 meV per atom in nine of ten, but about one magnetic run in fifty ended in another state."}, "notes": ["A learned potential took the relaxation's first steps, and DFT finished it. No distortion of lower symmetry was looked for, except any that an order of spins or orbitals brings, so the crystal may be unstable against one.", "The values with spin–orbit coupling rest on a further run, with no atom moved. All the others leave it out.", "The hull is built from a list of measured and predicted phases of these elements, in the same method. Most of those were relaxed by a learned potential and then loosely by DFT, which in a few left the potential's cell as it was.", "The states at the Fermi level are averaged over about 0.1 eV.", "A label such as Ge1 counts that element's sites, in the structure's order.", "Our list of phases has no other structure of this formula, so none was compared.", "The relaxed crystal is itself among the listed phases, one from the Materials Project."], "values": {"formation_energy_eV_per_atom": -0.143, "energy_above_hull_meV_per_atom": 48, "cohesive_energy_eV_per_atom": 3.04, "band_gap_eV": 0.0, "states_at_fermi_level_per_eV_per_atom": 0.33, "unenhanced_sommerfeld_coefficient_mJ_per_K2_per_mol_of_atoms": 0.77, "density_g_per_cm3": 6.33, "volume_Å3_per_atom": 29.73, "magnetic_order": "none", "formation_energy_with_spin_orbit_eV_per_atom": -0.139, "band_gap_with_spin_orbit_eV": 0.0, "states_at_fermi_level_with_spin_orbit_per_eV_per_atom": 0.32, "dimensions_of_bonding": 2, "is_polar": true, "nearest_neighbours_Å": {"Ge–Te": 2.81, "In–Te": 2.89, "Sb–Te": 3.0}, "neighbours": {"In": "6 Te (3 at 2.89 and 3 at 3.10 Å) [InTe₆ octahedron, angles 85 to 93°]", "Ge1 and Ge2": "6 Te (3 at 2.81 and 3 at 3.25 to 3.29 Å)", "Sb": "6 Te (3 at 3.00 and 3 at 3.16 Å) [SbTe₆ octahedron, angles 84 to 94°]", "Te1 and Te5": "3 Ge at 2.81 Å", "Te2": "3 Sb at 3.00 Å and 3 Ge at 3.25 Å", "Te3": "3 In at 3.10 Å and 3 Sb at 3.16 Å", "Te4": "3 In at 2.89 Å and 3 Ge at 3.29 Å"}, "lowest_mixture_of_other_formulas": [{"formula": "InGeTe3", "space_group": "P-31m", "share_of_atoms": 0.556, "formation_energy_eV_per_atom": -0.266, "structure_is_by_analogy": true}, {"formula": "GeSb6Te10", "space_group": "R-3m", "share_of_atoms": 0.236, "formation_energy_eV_per_atom": -0.123, "structure_is_by_analogy": true}, {"formula": "GeSbTe3", "space_group": "R-3", "share_of_atoms": 0.139, "formation_energy_eV_per_atom": -0.108, "structure_is_by_analogy": true}, {"formula": "Ge", "share_of_atoms": 0.069}], "energy_above_that_mixture_meV_per_atom": 48}, "measured": ["Measured on Ge2SbInTe5 (trigonal, P-3m1): density 6.4356 g/cm³ (X-ray density from lattice parameters)."], "structure": {"cell": {"a": 4.204, "c": 17.484}, "sites": [["In", "1a", 0, 0, 0], ["Ge", "1b", "1/3", "2/3", 0.217], ["Ge", "1b", "1/3", "2/3", 0.5499], ["Sb", "1c", "2/3", "1/3", 0.774], ["Te", "1a", 0, 0, 0.2978], ["Te", "1a", 0, 0, 0.6736], ["Te", "1b", "1/3", "2/3", 0.8893], ["Te", "1c", "2/3", "1/3", 0.09], ["Te", "1c", "2/3", "1/3", 0.4694]], "relaxed_in": "r²SCAN+rVV10", "before_relaxation": {"source": "a calculated one from the Materials Project", "space_group": "P3m1", "cell": {"a": 4.265, "c": 17.831}, "sites": [["In", "1a", 0, 0, 0], ["Ge", "1b", "1/3", "2/3", 0.2172], ["Ge", "1b", "1/3", "2/3", 0.5556], ["Sb", "1c", "2/3", "1/3", 0.7766], ["Te", "1a", 0, 0, 0.2971], ["Te", "1a", 0, 0, 0.6784], ["Te", "1b", "1/3", "2/3", 0.8898], ["Te", "1c", "2/3", "1/3", 0.0881], ["Te", "1c", "2/3", "1/3", 0.4752]]}}, "notes_on_the_results": {"notes": ["Through its 6 Te, In shares edges with 6 In, 3 Ge and 3 Sb, and corners with 3 Ge and 3 Sb. Through its 6 Te, Ge1 shares edges with 3 In and 6 Ge, and corners with 3 In. Through its 6 Te, Ge2 shares edges with 6 Ge and 3 Sb, and corners with 3 Sb. Through its 6 Te, Sb shares edges with 3 In, 3 Ge and 6 Sb, and corners with 3 In and 3 Ge.", "The strongest bonds, judged by their lengths, form layers, and the shortest contact between those is Te–Te at 3.86 Å.", "The formation energy is relative to fcc In, diamond Ge, rhombohedral Sb and trigonal Te.", "No moments survive from a start with parallel spins."]}, "run_times": {"relaxation_and_ground_state": ["r²SCAN+rVV10 single point, 3 runs (9 atoms): from 15 s (36 k-points, spin-polarised) to 30 s (162 k-points, spin-polarised, light settings) on 4 vCPUs (AMD EPYC), summing to 62 s.", "r²SCAN+rVV10 relaxation, 2 runs (9 atoms): 19 s (225 k-points, 8 steps) and 20 s (441 k-points, 5 steps) on 16 vCPUs (AMD EPYC).", "r²SCAN+rVV10 single point with band energies (9 atoms, 225 k-points, bands at 115 k-points): 18 s on 16 vCPUs (AMD EPYC).", "r²SCAN+rVV10 single point with density of states (9 atoms, 98 k-points, 784-point k-mesh for the density of states): 8 s on 16 vCPUs (AMD EPYC).", "r²SCAN+rVV10+SOC single point with density of states (9 atoms, 98 k-points, 784-point k-mesh for the density of states): 29 s on 16 vCPUs (AMD EPYC).", "Together these used 29 vCPU-minutes."]}}